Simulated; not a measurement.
{"formula": "InGa2Cl7", "space_group": "Pna2_1", "property": "surface energy and band edges", "of": {"face": "(1 0 0)", "termination": "Cl, with Cl at 0.14 Å, Cl at 0.24 Å and InGa at 1.26 Å beneath it as cut"}, "method": {"name": "r²SCAN+rVV10 on a slab, with HSE06 for the band edges that are marked so", "program": "dft", "known_error": "In our tests on ten faces, ionisation energies were on average 0.4 eV off in HSE06 and 0.8 in r²SCAN, and up to 1.1 and 1.7 too low (MgO), and seven faces' affinities 0.3 and 0.4 eV off on average, and up to 0.9 and 1.2; the surface energy is untested."}, "notes": ["The cut parts a slightly buckled plane of atoms, and a face that ends in the whole plane can have very different values.", "The slab is bare and stoichiometric. A learned potential (PET-OMat) chose its cut and starting positions, from which r²SCAN+rVV10 relaxed it, with its middle held. A reconstruction may have been missed.", "The remaining notes are on the crystal's structure and ground state.", "The gap of a halide in r²SCAN+rVV10 is typically 25 to 35% too narrow, by our tests."], "structure": {"cell": {"a": 11.675, "b": 8.744, "c": 10.622}, "sites": [["In", "4a", 0.1127, 0.1311, 0], ["Ga", "4a", 0.1108, 0.621, 0.1334], ["Ga", "4a", 0.1769, 0.0725, 0.3758], ["Cl", "4a", 0.0036, 0.8083, 0.1933], ["Cl", "4a", 0.0151, 0.171, 0.3217], ["Cl", "4a", 0.0242, 0.4652, 0.0072], ["Cl", "4a", 0.1616, 0.8674, 0.4906], ["Cl", "4a", 0.2089, 0.5114, 0.2787], ["Cl", "4a", 0.2044, 0.5497, 0.7221], ["Cl", "4a", 0.2441, 0.7492, 0.0107]], "relaxed_in": "r²SCAN+rVV10", "starting_structure": "a calculated one from the Materials Project", "slab": {"atoms": 80, "thickness_A": 23.3, "surface_cell": {"a": 8.74, "b": 10.62, "gamma": 90.0}}}, "values": {"surface_energy_J_per_m2": 0.14, "ionisation_energy_eV": 6.95, "electron_affinity_eV": 3.04, "ionisation_energy_hse06_eV": 7.29, "electron_affinity_hse06_eV": 2.7, "gap_at_face_eV": 3.9, "tensile_surface_stress_averaged_over_directions_N_per_m": -0.1, "outer_atoms_move_out_from_slab_middle_A": {"Cl": -0.03}}, "ground_state": {"method": "r²SCAN+rVV10", "program": "dft", "energy_above_hull_meV_per_atom": 0, "magnetic_order": "none"}, "notes_on_the_results": {"notes": ["The cut breaks 2.2 In–Cl (3.20 Å) bonds per nm², besides 4.3 In–Cl (3.57 to 3.58 Å) contacts, for the two new faces together."]}, "run_times": {"this_property": ["The learned potential PET-OMat, first guess at the structure, which DFT may not use (40 atoms): 15 s on 4 vCPUs (Intel Xeon).", "The learned potential PET-OMat, screening and relaxations of candidate slabs, 3 runs (at most 128 atoms): from 1.7 min (1 face) to 11 min (14 faces) on 16 vCPUs (AMD EPYC), summing to 15 min.", "r²SCAN+rVV10 relaxation in a fixed cell, 6 runs (4 k-points, cell with vacuum): from 32 s (40 atoms, 6 steps) to 3.0 min (120 atoms, 7 steps) on 16 vCPUs (Intel Xeon), summing to 11 min.", "r²SCAN+rVV10 single point, 13 runs: from 10 s (40 atoms, 18 k-points) to 2.5 min (120 atoms, 6 k-points, cell with vacuum) on 16 vCPUs (Intel Xeon), summing to 12 min.", "r²SCAN+rVV10 single point with band energies, 4 runs: from 11 s (40 atoms, 8 k-points, bands at 1 k-point) to 5.9 min (120 atoms, 4 k-points, bands at 14 k-points, cell with vacuum) on 16 vCPUs (Intel Xeon), summing to 13 min.", "HSE06 single point with band energies (40 atoms, 4 k-points, bands at 1 k-point): 31 s on 32 vCPUs (Intel Xeon).", "HSE06 single point, 3 runs (4 k-points, cell with vacuum): from 1.7 min (40 atoms) to 7.7 min (80 atoms) on 16 vCPUs (Intel Xeon), summing to 14 min.", "Together these used 18 vCPU-hours.", "These runs were for 3 cuts of its faces together."]}}